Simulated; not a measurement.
{"formula": "Tl4SnTe3", "space_group": "I4/mcm", "property": "phonon spectrum", "method": {"name": "harmonic phonons by finite displacements in r²SCAN+rVV10", "program": "Our DFT code for the forces and phonopy 4.13 for the interpolation, with our own scripts for the force constants and sums", "known_error": "In our tests of r²SCAN, 11 of 136 crystals with a measured structure had an imaginary mode, and in 7 crystals whose lowest mode was at 20i to 73i cm⁻¹, VASP's lay within 9 cm⁻¹ of it."}, "notes": ["The force constants are from frozen waves at 4 distinct wavevectors, on a superlattice that is at least 17 Å across.", "The band gap in r²SCAN+rVV10 is too small for Born charges, so the LO–TO splitting is left out near Γ, and the top of each band of modes may be too low. So may the highest frequency, and any gap between the bands may be too wide or not be real.", "The zone's boundary is listed only where a wave doubles the cell.", "The dispersion's lines are in the reciprocal axes of the conventional cell, and run from Γ up to the wave that doubles the primitive cell. A point with * is interpolated, which is least sure for the lowest branches, and can make a real mode imaginary. Without the LO–TO splitting, its longitudinal modes may be too low at ζ = 0, and any interpolated point is less sure.", "A negative frequency is an imaginary one.", "Wavevectors q are in the reciprocal axes of the conventional cell.", "The vibrations are calculated without spin–orbit coupling, which can shift them with such heavy atoms.", "The remaining notes are on the crystal's structure and ground state.", "The ground state's two gaps alone don't show whether spin–orbit coupling has inverted the bands.", "With spin–orbit coupling a gap in r²SCAN+rVV10 is usually too narrow, unless the bands are inverted, so it needn't be nearer the real one than the gap without."], "caution": "Some of these results are doubtful; see the notes after them.", "values": {"has_imaginary_modes": true, "most_imaginary_frequency_cm-1": -77, "most_imaginary_at": "q = (0, 0, 1)", "highest_frequency_cm-1": 117, "optical_frequencies_at_gamma_cm-1": [-76, -43, -43, 19, 23, 24, 24, 27, 27, 29, 36, 37, 40, 42, 44, 44, 45, 45, 50, 50, 51, 51, 53, 55, 64, 64, 65, 65, 69, 69, 72, 73, 76, 76, 76, 82, 86, 86, 88, 88, 96, 99, 99, 105, 105], "frequencies_at_zone_boundary_cm-1": {"q = (0, 0, 1)": [-77, -42, -42, 11, 20, 20, 22, 22, 27, 31, 31, 34, 34, 36, 37, 38, 39, 43, 47, 47, 49, 50, 53, 53, 53, 54, 55, 55, 58, 66, 66, 69, 69, 70, 73, 79, 80, 80, 86, 86, 88, 88, 88, 96, 96, 98, 111, 117], "q = (1/2, 1/2, 0)": [-75, -48, -42, 20, 20, 21, 23, 24, 25, 28, 28, 30, 32, 33, 39, 41, 41, 42, 47, 48, 50, 51, 53, 53, 54, 55, 56, 56, 58, 61, 64, 65, 68, 70, 74, 82, 83, 84, 85, 87, 88, 88, 88, 93, 95, 101, 103, 115], "q = (1/2, 0, 1/2)": [16, 16, 19, 19, 23, 23, 26, 26, 29, 29, 31, 31, 38, 38, 44, 44, 45, 45, 50, 50, 53, 53, 55, 55, 58, 58, 60, 60, 64, 64, 66, 66, 68, 68, 70, 70, 74, 74, 86, 86, 87, 87, 93, 93, 100, 100, 109, 109]}, "dispersion_cm-1": {"(ζ, 0, 0)": {"ζ = 0": [-76, -43, -43, 0, 0, 0, 19, 23, 24, 24, 27, 27, 29, 36, 37, 40, 42, 44, 44, 45, 45, 50, 50, 51, 51, 53, 55, 64, 64, 65, 65, 69, 69, 72, 73, 76, 76, 76, 82, 86, 86, 88, 88, 96, 99, 99, 105, 105], "ζ = 1/2*": [-63, 14, 19, 19, 22, 24, 26, 26, 27, 27, 28, 33, 35, 38, 39, 42, 43, 47, 48, 48, 52, 52, 54, 54, 57, 60, 62, 62, 64, 65, 67, 67, 68, 69, 70, 74, 76, 84, 85, 86, 88, 91, 94, 100, 101, 104, 105, 109], "ζ = 1": [-77, -42, -42, 11, 20, 20, 22, 22, 27, 31, 31, 34, 34, 36, 37, 38, 39, 43, 47, 47, 49, 50, 53, 53, 53, 54, 55, 55, 58, 66, 66, 69, 69, 70, 73, 79, 80, 80, 86, 86, 88, 88, 88, 96, 96, 98, 111, 117]}, "(ζ, ζ, 0)": {"ζ = 0": [-76, -43, -43, 0, 0, 0, 19, 23, 24, 24, 27, 27, 29, 36, 37, 40, 42, 44, 44, 45, 45, 50, 50, 51, 51, 53, 55, 64, 64, 65, 65, 69, 69, 72, 73, 76, 76, 76, 82, 86, 86, 88, 88, 96, 99, 99, 105, 105], "ζ = 1/4*": [-69, -39, 16, 19, 20, 23, 23, 25, 27, 27, 27, 32, 36, 36, 37, 38, 41, 44, 46, 46, 48, 49, 52, 54, 55, 56, 59, 59, 62, 64, 66, 66, 70, 70, 73, 75, 80, 83, 85, 86, 88, 91, 94, 96, 98, 98, 103, 109], "ζ = 1/2": [-75, -48, -42, 20, 20, 21, 23, 24, 25, 28, 28, 30, 32, 33, 39, 41, 41, 42, 47, 48, 50, 51, 53, 53, 54, 55, 56, 56, 58, 61, 64, 65, 68, 70, 74, 82, 83, 84, 85, 87, 88, 88, 88, 93, 95, 101, 103, 115]}, "(0, 0, ζ)": {"ζ = 0": [-76, -43, -43, 0, 0, 0, 19, 23, 24, 24, 27, 27, 29, 36, 37, 40, 42, 44, 44, 45, 45, 50, 50, 51, 51, 53, 55, 64, 64, 65, 65, 69, 69, 72, 73, 76, 76, 76, 82, 86, 86, 88, 88, 96, 99, 99, 105, 105], "ζ = 1/2*": [-43, -43, 5, 15, 16, 16, 24, 24, 25, 26, 26, 27, 29, 36, 38, 38, 41, 43, 43, 45, 46, 46, 51, 51, 52, 54, 54, 58, 62, 65, 66, 66, 69, 69, 69, 70, 73, 78, 78, 86, 88, 88, 89, 95, 97, 97, 105, 112], "ζ = 1": [-77, -42, -42, 11, 20, 20, 22, 22, 27, 31, 31, 34, 34, 36, 37, 38, 39, 43, 47, 47, 49, 50, 53, 53, 53, 54, 55, 55, 58, 66, 66, 69, 69, 70, 73, 79, 80, 80, 86, 86, 88, 88, 88, 96, 96, 98, 111, 117]}}, "density_of_states": {"bin_width_cm-1": 10, "percent_of_modes": [1, 4, 14, 10, 11, 14, 14, 7, 9, 7, 4, 2], "percent_imaginary": 4.5}, "mean_frequency_cm-1": null, "zero_point_energy_meV_per_atom": null, "vibrational_entropy_J_per_K_mol_atoms": null, "isochoric_heat_capacity_J_per_K_mol_atoms": null}, "structure": {"cell": {"a": 8.823, "c": 13.042}, "sites": [["Tl", "16l", 0.1456, 0.6456, 0.1608], ["Sn", "4c", 0, 0, 0], ["Te", "4a", 0, 0, 0.25], ["Te", "8h", 0.3341, 0.8341, 0]], "relaxed_in": "r²SCAN+rVV10", "starting_structure": "a calculated one from the Materials Project"}, "ground_state": {"method": "r²SCAN+rVV10", "program": "our DFT code", "energy_above_hull_meV_per_atom": 5, "magnetic_order": "none"}, "notes_on_the_results": {"notes": ["With so small a gap the electrons are smeared by 0.15 eV, as a metal's are, which can put some of them across it.", "There are imaginary modes at 3 of the 4 wavevectors that were calculated. The lowest calculated mode is 77i cm⁻¹ at the zone-boundary point q = (0, 0, 1). It has 55% of its kinetic energy on Te and 45% on Sn, and moves the atoms mostly along c. So the crystal would distort at 0 K, unless zero-point motion prevents it. Heat can make such a structure stable, which harmonic phonons can't show.", "The sums over the modes don't count as values, since they need every mode to be real. With every imaginary mode, which is 4.5% of all, taken as a real one of the same size, the sums over the zone give a mean frequency of 57 cm⁻¹, a zero-point energy of 10.5 meV per atom, and at 298 K an entropy of 60.6 and a heat capacity of 24.8 J/(K·mol of atoms).", "The remaining notes are on the crystal's structure and ground state.", "The crystal lies 5 meV per atom above another structure of this formula, one from our own calculations in space group Cc.", "In r²SCAN+rVV10, a gap as narrow as this crystal's is often half the real one, or less."]}, "run_times": {"this_property": ["Our DFT code, r²SCAN+rVV10 single point, 36 runs: from 16 s (16 atoms, 128 k-points) to 1.7 min (32 atoms, 64 k-points) on 16 vCPUs, summing to 38 min.", "phonopy, phonon spectrum and thermal properties from given force constants (16 atoms): 2 s on 4 vCPUs (Intel Xeon).", "phonopy, phonon density of states from given force constants (16 atoms): 1 s on 4 vCPUs (Intel Xeon).", "phonopy, phonon dispersion from given force constants (16 atoms): 2 s on 4 vCPUs (Intel Xeon).", "Together these used 10 vCPU-hours."]}}